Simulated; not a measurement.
{"formula": "CaMgSiO4", "space_group": "Pnma", "property": "Bader charges", "method": {"name": "r²SCAN, with Bader's analysis of the density", "program": "our DFT code", "known_error": "In our tests on over 100 crystals, our DFT code's and VASP's mean charges of an element differed by 0.01 e in the median, and by about 0.3 e at most, in perchlorates, where our DFT code's match a calculation with all the electrons."}, "notes": ["A Bader charge is not an oxidation state: in a salt it's usually smaller, and in an alloy it also counts how the atoms share the space.", "Our own script averages the atoms' charges, and gives any maximum of the density on a bond between two like atoms of a non-metal or metalloid to those atoms.", "The remaining notes are on the crystal's structure and ground state.", "The gap in r²SCAN is typically 20 to 30% too narrow, by our tests."], "caution": "The crystal's structure or ground state is in some doubt; see the notes after the results.", "values": {"mean_charges_e": {"Ca": 1.63, "Mg": 1.76, "Si": 3.29, "O": -1.67}, "mean_basin_volumes_Å3": {"Ca": 12.0, "Mg": 4.8, "Si": 2.9, "O": 16.3}}, "structure": {"cell": {"a": 11.091, "b": 6.366, "c": 4.815}, "sites": [["Ca", "4c", 0.2236, 0.25, 0.4777], ["Mg", "4a", 0, 0, 0], ["Si", "4c", 0.4194, 0.25, 0.911], ["O", "4c", 0.0518, 0.25, 0.7476], ["O", "4c", 0.4232, 0.25, 0.2469], ["O", "8d", 0.1469, 0.5448, 0.2723]], "relaxed_in": "r²SCAN", "starting_structure": "a measured one from the Crystallography Open Database"}, "ground_state": {"method": "r²SCAN", "program": "our DFT code", "energy_above_hull_meV_per_atom": 0, "magnetic_order": "none"}, "notes_on_the_results": {"notes": ["The remaining notes are on the crystal's structure and ground state.", "Learned potentials relaxed some other structures of this formula and put them higher, and DFT didn't calculate them, so one may still be lower."]}, "run_times": {"this_property": ["Our DFT code, r²SCAN single point with Bader charges (28 atoms, 120 k-points): 11 s on 16 vCPUs (AMD EPYC)."]}}